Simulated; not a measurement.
{"formula": "Zr4Os2C", "space_group": "Fd-3m", "property": "optical response and colour of a metal", "method": {"name": "r²SCAN", "program": "dft", "known_error": "In our tests on 21 metals, its reflectance near 633 nm missed the measured one by 4 percentage points in the median, but by 19 to 28 in copper, TiN and AuAl₂, and in an earlier test by 38 in VN."}, "notes": ["The spectrum is that of independent particles, without local fields or spin–orbit coupling. The free electrons' damping isn't calculated, but taken as 0.1 eV. The transitions between bands are smeared by 0.1 eV, and their lifetimes, which would smooth peaks and dips, are left out.", "A reflectance is a flat surface's at normal incidence, and the colour is that of its mirror reflection in daylight. They and ε are means over polarisations. The film is free-standing and has that mean ε, and the sunlight is AM1.5G. The sphere is far smaller than the wavelength, and a value for a range is a mean over photon energy.", "The lowest plasmon is taken as the first energy at which ε₁ rises through zero with an ε₂ under 2, or under 5 if that zero is sharp. The strongest peak of energy loss can lie far higher. Over 8 eV ε₁ often grazes zero, so the plasmon can be many eV wide, and another zero could have counted. Its energy hasn't been tested against measurement."], "values": {"unscreened_plasma_energy_of_free_electrons_eV": 1.95, "lowest_plasmon_eV": 20.45, "interband_onset_eV": null, "reflectance_percent": {"450 nm": 50, "550 nm": 57, "633 nm": 60, "650 nm": 60}, "permittivity_at_633_nm": {"ε1": -2.0, "ε2": 27}, "interband_ε2": {"0.5 eV": 69, "0.75 eV": 55, "1 eV": 49, "1.25 eV": 38, "1.5 eV": 37, "2 eV": 26, "3 eV": 18, "5 eV": 11}, "plasmonic_quality_−ε1/ε2_at_633_nm": 0.07, "colour_CIELAB": {"L*": 80, "a*": 0, "b*": 6, "C*": 6}, "sunlight_absorbed_by_an_opaque_piece_percent": 40, "daylight_through_a_10_nm_film_percent": 19, "absorption_of_a_small_sphere_in_water_um2_per_um3": {"400 to 700 nm": 12, "700 to 1350 nm": 3.5}, "mean_interband_ε2_from_800_to_2500_nm": 49}, "structure": {"origin_choice": 2, "cell": {"a": 12.46}, "sites": [["Zr", "16c", 0, 0, 0], ["Zr", "48f", 0.4379, 0.125, 0.125], ["Os", "32e", 0.209, 0.209, 0.209], ["C", "16d", 0.5, 0.5, 0.5]], "relaxed_in": "r²SCAN", "starting_structure": "a calculated one from the Materials Project"}, "ground_state": {"method": "r²SCAN", "program": "dft", "energy_above_hull_meV_per_atom": 97, "magnetic_order": "none"}, "notes_on_the_results": {"notes": ["The mean ε₁ first rises through zero at 0.19 eV, but with an ε₂ of 174 that is too damped to count as a plasmon. The lowest zero that is sharp, or has little loss, is the plasmon at 20.45 eV.", "The mean ε₂ of the transitions between bands is already over 1 at 0.3 eV, the lowest energy that is looked at, so no onset is given. A clear window, in which it stays under 1 just above the plasmon, is looked for only where the plasmon lies under 5 eV.", "The absorption of a small sphere of it in water has no strong, clear peak between 0.5 and 5 eV, but rises to 47 μm² per μm³ by 5 eV. The sphere's plasmon needs ε₁ near −3.5 and a small ε₂."]}, "run_times": {"this_property": ["r²SCAN single point with independent-particle optics (28 atoms, 5×5×5 k-mesh, 430 bands, k·p interpolation between the k-points): 2.8 min on 4 vCPUs (AMD EPYC)."]}}